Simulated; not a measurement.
{"material": "In₀.₀₆₂₅Ga₀.₉₃₇₅N/Al₀.₉₃₇₅Ga₀.₀₆₂₅N on GaN(0001)", "family": "junctions of wurtzite nitrides and oxides", "design": {"substrate": "GaN", "face": "0001", "first": "In0.0625Ga0.9375N", "second": "Al0.9375Ga0.0625N"}, "method": "VASP, version 6.6.1. Each layer is strained to the substrate's lattice and relaxed in r²SCAN+rVV10, an alloy as one quasirandom cell of 32 atoms. Its band edges are HSE06's, plus the shift that spin–orbit coupling gives the valence edge at Γ in r²SCAN. An alloy's conduction edge is the centre of its lowest valley, by our own unfolding of the cell's states. A cubic alloy's valence edge comes from the centre of its cell's three top levels, which our own code splits again by the standard three-band formula, with the parent crystals' calculated splitting under that strain and the cell's own strength of spin–orbit coupling. A superlattice of the two, of 24 to 128 atoms and relaxed in r²SCAN, lines them up by the electrostatic potential at its inner atoms. Our own optimiser moves the atoms, and a step whose electrons don't converge is discarded and repeated with another algorithm.", "check_against_measurements": {"summary": "Against ten measured wurtzite junctions, all with GaN or ZnO as one side, changes in the barrier for holes were worse than predicting none. That comes from ScAlN on GaN, which missed a second-hand value (Jin et al., 2020, as quoted by Lonergan et al., 2026) by 0.79 eV. Our DFT code gives the same barrier within 0.01, and the cause is unchecked. Scandium was left out of these rules after that was seen. The other nine missed by 0.07 on average, where their measured barriers average only 0.11 and none is over 0.25, so they miss the bar too. Of four barriers for electrons, two came out at about half the measured value, and one at over twice it. Larger barriers are unchecked, and the gaps weren't scored.", "properties": {"barrier for electrons": {"bar": "missed, with only four measured junctions against the six needed, which were 0.18 eV off on barriers that average 0.33", "least_change_taken_as_resolved": "0.35 eV"}, "barrier for holes": {"bar": "missed, with an error in a change of 0.25 eV, or 0.09 without one junction with scandium, where predicting no change has 0.17 and the bar is half of that", "least_change_taken_as_resolved": "0.35 eV"}}, "failed": {"barrier for holes, counting one junction with scandium, which was then left out of the family": "an error in a change of 0.25 eV, against a bar of 0.09 and 0.17 for predicting no change"}}, "no_result": "The superlattice's relaxation did not settle.", "run_times": ["r²SCAN+rVV10 relaxation of a strained layer in VASP, 2 runs (32 atoms): 912 to 2,400 s each on 16 vCPUs (AMD EPYC, Intel Xeon).", "r²SCAN and HSE06 levels of a strained layer in VASP, 2 runs (32 atoms): 919 to 2,507 s each on 16 vCPUs (AMD EPYC, Intel Xeon).", "r²SCAN levels of a strained layer, without and with spin–orbit coupling, in VASP, 2 runs (32 atoms): 370 to 1,528 s each on 16 vCPUs (Intel Xeon).", "r²SCAN relaxation of the superlattice in VASP, 5 runs (96 atoms): 1,049 to 7,812 s each on 60 vCPUs (AMD EPYC, Intel Xeon)."]}